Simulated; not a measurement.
{"formula": "C6H12N2O8", "space_group": "P2_1/c", "property": "electric field gradients and quadrupole couplings", "method": {"name": "r²SCAN+rVV10", "program": "dft", "known_error": "In our tests on 74 crystals, 83 quadrupole couplings of various elements lay typically 10% from the measured ones, and within 25% four times in five, though small ones can be far off."}, "notes": ["The gradients are for atoms at rest. Vzz is the tensor's principal value of largest size. A coupling is the size of eQVzz/h, for the isotope's tabulated quadrupole moment Q (Stone, IAEA, INDC(NDS)-0833, 2021). A site's number counts its element's sites in the structure's order.", "Our tests had no ²H, and no ¹⁴N in a molecule. Where water or a CH₃, NH₃ or NH₄ group turns, a measured coupling is an average, and can be far smaller.", "The remaining notes are on the crystal's structure and ground state.", "In a crystal of molecules, the gap in r²SCAN+rVV10 was typically 35 to 45% narrower than by G₀W₀ in our tests."], "caution": "Some of these results are doubtful; see the notes after them.", "values": {"sites": {"C1": {"Vzz_1e21_V_per_m2": 3.93, "asymmetry": 0.59}, "C2": {"Vzz_1e21_V_per_m2": 3.43, "asymmetry": 0.35}, "C3": {"Vzz_1e21_V_per_m2": 3.86, "asymmetry": 0.31}, "H1": {"Vzz_1e21_V_per_m2": 2.6, "asymmetry": 0.04, "isotope": "2H", "quadrupole_coupling_size_MHz": 0.179, "highest_NQR_line_MHz": 0.136}, "H2": {"Vzz_1e21_V_per_m2": 0.82, "asymmetry": 0.24, "isotope": "2H", "quadrupole_coupling_size_MHz": 0.057, "highest_NQR_line_MHz": 0.046}, "H3": {"Vzz_1e21_V_per_m2": 2.77, "asymmetry": 0.04, "isotope": "2H", "quadrupole_coupling_size_MHz": 0.192, "highest_NQR_line_MHz": 0.146}, "H4": {"Vzz_1e21_V_per_m2": 2.7, "asymmetry": 0.06, "isotope": "2H", "quadrupole_coupling_size_MHz": 0.187, "highest_NQR_line_MHz": 0.143}, "H5": {"Vzz_1e21_V_per_m2": 2.36, "asymmetry": 0.04, "isotope": "2H", "quadrupole_coupling_size_MHz": 0.163, "highest_NQR_line_MHz": 0.124}, "H6": {"Vzz_1e21_V_per_m2": 2.67, "asymmetry": 0.06, "isotope": "2H", "quadrupole_coupling_size_MHz": 0.184, "highest_NQR_line_MHz": 0.141}, "O1": {"Vzz_1e21_V_per_m2": 11.5, "asymmetry": 0.27, "isotope": "17O", "quadrupole_coupling_size_MHz": 7.13, "highest_NQR_line_MHz": 2.11}, "O2": {"Vzz_1e21_V_per_m2": -13.9, "asymmetry": 0.23, "isotope": "17O", "quadrupole_coupling_size_MHz": 8.63, "highest_NQR_line_MHz": 2.56}, "O3": {"Vzz_1e21_V_per_m2": -10.7, "asymmetry": 0.81, "isotope": "17O", "quadrupole_coupling_size_MHz": 6.64, "highest_NQR_line_MHz": 1.81}, "O4": {"Vzz_1e21_V_per_m2": -12.9, "asymmetry": 0.43, "isotope": "17O", "quadrupole_coupling_size_MHz": 7.97, "highest_NQR_line_MHz": 2.31}, "N": {"Vzz_1e21_V_per_m2": 2.82, "asymmetry": 0.25, "Vzz_axis": "towards a neighbouring C", "isotope": "14N", "quadrupole_coupling_size_MHz": 1.4, "highest_NQR_line_MHz": 1.13}}}, "structure": {"cell": {"a": 4.835, "b": 9.661, "c": 11.328, "beta": 108.46}, "sites": [["C", "4e", 0.0099, 0.0983, 0.2036], ["C", "4e", 0.2541, 0.1716, 0.1737], ["C", "4e", 0.3983, 0.5415, 0.0282], ["H", "4e", 0.0017, 0.7471, 0.4955], ["H", "4e", 0.1307, 0.5521, 0.1515], ["H", "4e", 0.1745, 0.1004, 0.9909], ["H", "4e", 0.296, 0.2282, 0.7196], ["H", "4e", 0.3596, 0.25, 0.5246], ["H", "4e", 0.4493, 0.1079, 0.2084], ["O", "4e", 0.0238, 0.1151, 0.3191], ["O", "4e", 0.1751, 0.5294, 0.3733], ["O", "4e", 0.3071, 0.0243, 0.605], ["O", "4e", 0.3396, 0.6642, 0.9953], ["N", "4e", 0.1911, 0.1921, 0.039]], "relaxed_in": "r²SCAN+rVV10", "starting_structure": "a measured one from the Crystallography Open Database"}, "ground_state": {"method": "r²SCAN+rVV10", "program": "dft", "energy_above_hull_meV_per_atom": 108, "magnetic_order": "none"}, "notes_on_the_results": {"notes": ["By Löwdin's projections, N's p orbital along the axis of Vzz holds 1.25 electrons, and the two across it 1.42 each on average. These counts move charge from anions to cations, so they compare only between sites with like neighbours, and to about 0.03 electron. In our tests an imbalance of under 0.2 electron followed the gradient poorly.", "Where the asymmetry is near 1, Vzz's sign and axis say little.", "The remaining notes are on the crystal's structure and ground state.", "Its volume ends 5% smaller than in the measured structure from which it began. The calculation leaves out thermal and zero-point expansion."]}, "run_times": {"this_property": ["r²SCAN+rVV10 single point with electric field gradients (56 atoms, 84 k-points): 17 s on 16 vCPUs (Intel Xeon).", "r²SCAN+rVV10 single point (56 atoms, 84 k-points): 27 s on 16 vCPUs (Intel Xeon).", "Together these used 12 vCPU-minutes."]}}